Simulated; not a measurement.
{"formula": "LaAg3Al", "space_group": "I4mm", "property": "relaxed structure and formation energy", "method": {"name": "r²SCAN", "program": "dft", "known_error": "On alloys and other crystals with few anions or none in our tests, it missed measured formation enthalpies by 0.05 eV per atom and volumes by 1.5% on average. Its competing phases and elements may have used any of our builds. Put on one zero, their energies agreed within 0.13 meV per atom in nine of ten, but about one magnetic run in fifty ended in another state."}, "notes": ["A learned potential took the relaxation's first steps, and DFT finished it. No distortion of lower symmetry was looked for, except any that an order of spins or orbitals brings, so the crystal may be unstable against one.", "The hull is built from a list of measured and predicted phases of these elements, in the same method. Most of those were relaxed by a learned potential and then loosely by DFT, which in a few left the potential's cell as it was.", "In our tests the cohesive energies of 22 transition metals missed by 0.4 eV per atom on average, and a compound carries its elements' errors in proportion.", "The states at the Fermi level are averaged over about 0.1 eV.", "A label such as Ag1 counts that element's sites, in the structure's order.", "The formation energy is relative to double hcp La, fcc Ag and fcc Al.", "Our list of phases has no other structure of this formula, so none was compared."], "values": {"formation_energy_eV_per_atom": -0.238, "energy_above_hull_meV_per_atom": 86, "cohesive_energy_eV_per_atom": 3.46, "band_gap_eV": 0.0, "states_at_fermi_level_per_eV_per_atom": 0.69, "unenhanced_sommerfeld_coefficient_mJ_per_K2_per_mol_of_atoms": 1.62, "density_g_per_cm3": 7.41, "volume_Å3_per_atom": 21.94, "magnetic_order": "none", "dimensions_of_bonding": 3, "is_polar": true, "nearest_neighbours_Å": {"Ag–Al": 2.57, "La–Ag": 3.31}, "neighbours": {"La": "12 Ag (4 at 3.31, 4 at 3.53 and 4 at 3.69 Å) and 4 Al at 3.38 Å", "Ag1": "1 Al at 2.57 Å, 4 Ag at 2.81 Å and 4 La at 3.31 Å", "Ag2": "2 Al at 2.60 Å, 6 Ag (2 at 2.81 and 4 at 3.09 Å) and 4 La (2 at 3.53 and 2 at 3.69 Å) [distorted cuboctahedron]", "Al": "5 Ag (1 at 2.57 and 4 at 2.60 Å) and 4 La at 3.38 Å"}, "lowest_mixture_of_other_formulas": [{"formula": "La14Ag51", "space_group": "P-6", "share_of_atoms": 0.51, "formation_energy_eV_per_atom": -0.253, "structure_is_from": "the Materials Project"}, {"formula": "La2Ag5Al5", "space_group": "Pmmm", "share_of_atoms": 0.439, "formation_energy_eV_per_atom": -0.394, "structure_is_from": "Alexandria"}, {"formula": "LaAgAl", "space_group": "Imm2", "share_of_atoms": 0.051, "formation_energy_eV_per_atom": -0.439, "structure_is_by_analogy": true}], "energy_above_that_mixture_meV_per_atom": 86}, "structure": {"cell": {"a": 4.37, "c": 11.489}, "sites": [["La", "2a", 0, 0, 0], ["Ag", "2a", 0, 0, 0.3957], ["Ag", "4b", 0, 0.5, 0.2416], ["Al", "2a", 0, 0, 0.6191]], "relaxed_in": "r²SCAN", "before_relaxation": {"source": "a calculated one from the Alexandria database", "space_group": "I4mm", "cell": {"a": 4.38, "c": 11.65}, "sites": [["La", "2a", 0, 0, 0], ["Ag", "2a", 0, 0, 0.3966], ["Ag", "4b", 0, 0.5, 0.2404], ["Al", "2a", 0, 0, 0.6173]]}}, "notes_on_the_results": {"notes": ["No lower state came from starting with parallel or opposed spins."]}, "run_times": {"relaxation_and_ground_state": ["The learned potential PET-MAD, first guess at the structure, which DFT may not use (5 atoms): 13 s on 4 vCPUs (AMD EPYC).", "r²SCAN single point, 8 runs: from 6 s (5 atoms, 288 k-points, light settings) to 32 s (10 atoms, 144 k-points, spin-polarised, light settings) on 4 vCPUs (AMD EPYC), summing to 2.0 min.", "r²SCAN single point (10 atoms, 144 k-points, spin-polarised, light settings): 9 s on 16 vCPUs (AMD EPYC).", "r²SCAN relaxation (5 atoms, 400 k-points, 6 steps): 17 s on 4 vCPUs (AMD EPYC).", "r²SCAN single point with band energies (5 atoms, 400 k-points, bands at 184 k-points): 22 s on 4 vCPUs (AMD EPYC).", "Together these used 14 vCPU-minutes."]}}